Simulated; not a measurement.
{"formula": "Dy2ZnS4", "space_group": "Pnma", "property": "point defect", "of": {"defect": "interstitial S"}, "method": {"name": "r²SCAN supercell at one k-point, searched from several starting structures in PBEsol, corrected for its size, and set against HSE06's band edges", "program": "VASP 6.6.1, with our DFT code for the band edges and the permittivity, and pydefect 0.10.1 for the correction"}, "notes": ["Charges from +4 to −2 were calculated, in a supercell of 56 atoms whose images lie 10.1 Å apart. There, at one mean-value k-point, away from Γ, VASP relaxed 23 defect structures with PBEsol, and then, with r²SCAN, the best at each charge that the defect held. A relaxation stops, often at its first step in the second functional, once it is predicted to gain under 4 meV more in the first or 8 meV in the second, and that gain is counted. One that runs out of steps may have up to 50 meV left. The size correction (after Kumagai and Oba) uses a static permittivity of 12.2 to 14.8 by axis.", "Aligned by the mean electrostatic potential, HSE06's valence-band top lies 0.38 eV below r²SCAN's, and its conduction-band bottom 0.19 eV above r²SCAN's, whose gap is 2.75 eV with the supercell's settings. The 4f electrons of Dy are held in the core, so any band edge, level or trapping that they would bring is left out. Unless it is said below, a deep level stays put while those edges move, so its depth changes by that edge's shift.", "The remaining notes are on the crystal's structure and ground state.", "Dy is calculated as trivalent, with its 4f electrons held in the core, so their moment and levels are left out. Its PAW file is pslibrary's, regenerated with an added f projector that was set by agreement with VASP.", "The gap in r²SCAN is usually too narrow, but the 4f levels that are left out, above all Pr's and Tb's, can really lie inside a wide gap, and make the real one narrower still."], "caution": "Some of these results are doubtful; see the notes after them.", "values": {"host_band_gap_eV": 3.32, "stable_charges": [4, 2, 0, -2], "further_charges_may_be_stable": true, "transition_levels": [{"charges": "+4/+2", "above_valence_band_eV": 0.2, "below_conduction_band_eV": 3.12}, {"charges": "+2/0", "above_valence_band_eV": 0.43, "below_conduction_band_eV": 2.89}, {"charges": "0/-2", "above_valence_band_eV": 2.1, "below_conduction_band_eV": 1.22}], "formation_energy_with_fermi_level_at_valence_band_top_eV": {"+4": -0.41, "+3": -0.2, "+2": -0.01, "+1": 0.42, "0": 0.85, "-2": 5.05}, "formation_energy_with_fermi_level_in_mid_gap_eV": 0.85, "growth_for_these_energies": {"favours_the_defect": "most", "chemical_potentials_from_elements_at_0_K_eV": {"S": -0.04}, "in_equilibrium_with": ["the phases into which the crystal would decompose, in its place", "solid Dy₂S₃ (structure by analogy)", "solid Dy₆S₁₁ (structure by analogy)"]}, "opposite_growth": {"chemical_potentials_from_elements_at_0_K_eV": {"S": -1.96}, "in_equilibrium_with": ["the phases into which the crystal would decompose, in its place", "elemental Zn", "solid ZnS from the Materials Project"], "adds_to_formation_energy_eV": 1.92}}, "structure": {"cell": {"a": 13.49, "b": 7.879, "c": 6.301}, "sites": [["Dy", "4a", 0, 0, 0], ["Dy", "4c", 0.2336, 0.25, 0.4939], ["Zn", "4c", 0.4081, 0.25, 0.911], ["S", "4c", 0.069, 0.25, 0.7419], ["S", "4c", 0.4098, 0.25, 0.2731], ["S", "8d", 0.1681, 0.5154, 0.2454]], "relaxed_in": "r²SCAN", "starting_structure": "a calculated one from the Materials Project"}, "ground_state": {"method": "r²SCAN", "program": "our DFT code", "energy_above_hull_meV_per_atom": 19, "magnetic_order_without_4f_moments": "none"}, "notes_on_the_results": {"notes": ["The level (+4/+2) takes more than one electron at once, but there the charge +3 lies 0.01 eV higher, so near that a negative U isn't shown. The level (+2/0) takes more than one electron at once, but there the charge +1 lies 0.00 eV higher, so near that a negative U isn't shown. The level (0/−2) takes more than one electron at once (negative U), and there the charge −1 lies 0.39 eV higher with its hole self-trapped (and its self-interaction taken out).", "At a charge of −2, it has 4 Dy at 2.71 to 2.89 Å, 3 S at 2.88 to 3.01 Å and 1 Zn at 3.28 Å. At a charge of 0, it has 1 S at 2.09 Å and 1 Zn at 2.40 Å, and one S atom has moved 1.2 Å away from it. At a charge of +2, it has 2 S at 2.10 Å, and 2 Zn atoms have moved 0.7 Å off their sites. At a charge of +4, it has 3 S at 2.11 Å, and 3 Zn atoms have moved 0.7 to 0.8 Å off their sites.", "These energies put the crystal 19 meV per atom above its competing phases of other formulas, which is within the functional's error, so it is taken as level with them, which narrows the chemical potentials' range or fixes them. From its element at 0 K, whatever else that would form, it costs 0.05 eV less.", "The following capture's numbers are only for information, and aren't settled, since one of its two states is never stable. At a charge of −1 the defect can capture an electron from the conduction-band bottom, which frees 1.61 eV. The atoms then move, by 4.5 amu^½ Å in mass-weighted distance, and give 0.94 eV to phonons, so the emission peaks at 0.67 eV. Of that relaxation, 0.20 eV is the correction for the cell's size, mostly for the ions' polarisation beyond it. The motion and its forces are only those within the cell. By the forces that set off that motion, the phonons' mean energy is 33 meV, and so the Huang–Rhys factor is 28. That makes the band 0.42 eV wide at half its height in the cold, and 0.55 eV at 300 K. The two states' parabolas cross 0.12 eV up, which is the classical barrier to capture without light. Any error in HSE06's gap passes into these energies. This capture is at the level (−1/−2), 1.71 eV above the valence-band top and 1.61 eV below the conduction-band bottom. That isn't among the levels above, since the state at a charge of −1 misses being stable by 0.39 eV where it comes nearest. In that state the hole traps itself. It is shared by two S, which close from 2.88 to 2.54 Å and hold 29% and 24% of its orbital.", "That near the valence-band top, and at so high a charge, (+4/+2) may not lie in the gap at all, given the error of the correction for the cell's size. The search stops at a charge of +4, though the defect has more electrons to lose. So a level may be missing, and the formation energy too high where the Fermi level is low.", "With the Fermi level at the valence-band top, the formation energy is 3.34 eV at a charge of −1. By these runs that charge is never stable.", "With the Fermi level less than 0.10 eV above the valence-band top, or less than 0.80 eV below the conduction-band bottom, its energy is below zero, so it would form until it had pushed the Fermi level back.", "The size correction reaches 2.4 eV, so the energy at a charge of +4 is less sure. The level (+4/+2) lies inside r²SCAN's own valence band, and would leave the gap if it moved with that edge to HSE06's. Only its likeliest places were calculated, so a lower one may have been missed. Only the nearest neighbours are listed, so longer bonds may be left out. HSE06 often makes so wide a gap too narrow, by a few tenths of an eV or, in the widest, by over 2 eV, so levels may lie further from one edge or both than is given, and one just inside the true gap may be missed. The edges' error also passes into the formation energies of charged states, and of those with a shallow or localised carrier.", "The remaining notes are on the crystal's structure and ground state.", "Learned potentials relaxed some other structures of this formula and put them higher, and DFT didn't calculate them, so one may still be lower."], "on_the_method": {"known_error": "This sort of defect wasn't checked systematically, but donors' levels deeper than 0.1 eV were 0.4 eV from measured ones on average, and anion vacancies' 0.6 eV; formation energies were 0.5 eV off for Schottky and Frenkel pairs, nearly all in halides, and a like calculation of neutral oxygen vacancies was 0.8 eV off."}}, "run_times": {"this_property": ["Our DFT code, r²SCAN single point (28 atoms, 18 k-points): 33 s on 4 vCPUs (Intel Xeon).", "Our DFT code, HSE06 single point (28 atoms, 18 k-points): 2.7 min on 32 vCPUs (Intel Xeon).", "Our DFT code, r²SCAN single point with band energies (28 atoms, 32 k-points, bands at 4 k-points): 10 s on 16 vCPUs (AMD EPYC).", "Our DFT code, r²SCAN DFPT Γ-point phonons, permittivity and Born charges with their ground state (28 atoms, 24 k-points, 192-point k-mesh for the field's response in a reduced basis): 13 min on 16 vCPUs (AMD EPYC).", "pydefect, finite-size charge corrections, 31 runs: 2 to 5 s each on 4 vCPUs (AMD EPYC), summing to 1.8 min.", "Its runs, timed or not, include those on the perfect crystal, and any on an element, but not those behind its hull of competing phases."]}}